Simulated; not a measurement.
{"formula": "Fe3Co", "space_group": "P2_1/m", "property": "relaxed structure and formation energy", "method": {"name": "r²SCAN", "program": "dft", "known_error": "On magnetic metals in our tests, it missed measured formation enthalpies by 0.08 eV per atom and volumes by 2% on average. Its competing phases and elements may have used any of our builds. Put on one zero, their energies agreed within 0.13 meV per atom in nine of ten, but about one magnetic run in fifty ended in another state."}, "notes": ["A learned potential took the relaxation's first steps, and DFT finished it. No distortion of lower symmetry was looked for, except any that an order of spins or orbitals brings, so the crystal may be unstable against one.", "The hull is built from a list of measured and predicted phases of these elements, in the same method. Most of those were relaxed by a learned potential and then loosely by DFT, which in a few left the potential's cell as it was.", "In our tests the cohesive energies of 22 transition metals missed by 0.4 eV per atom on average, and a compound carries its elements' errors in proportion.", "The states at the Fermi level are averaged over about 0.1 eV.", "A label such as Fe1 counts that element's sites, in the structure's order.", "The formation energy is relative to ferromagnetic bcc Fe and ferromagnetic fcc Co (lower in r²SCAN than its usual form).", "r²SCAN puts the magnetic metals Cr, Fe and Co too low in energy beside many of their compounds, so one that has been made can seem unstable, most of all where that element is among its competing phases. In our tests, the formation energies of CoSb, Co₂P, Zr₂Co, HfCo₂, FeGe, FeSi and Cr₃Si lay about 0.1 to 0.2 eV per atom above measured ones, but those of Pt's alloys with Cr or Fe (CrPt₃, FePt, FePt₃ and Fe₃Pt) lay about as far below.", "r²SCAN can give a metal moments that are too large, or that the real one lacks, and can choose the wrong order."], "values": {"formation_energy_eV_per_atom": -0.079, "energy_above_hull_meV_per_atom": 52, "cohesive_energy_eV_per_atom": 4.76, "band_gap_eV": 0.0, "states_at_fermi_level_per_eV_per_atom": 0.42, "unenhanced_sommerfeld_coefficient_mJ_per_K2_per_mol_of_atoms": 1.0, "density_g_per_cm3": 8.18, "volume_Å3_per_atom": 11.5, "magnetic_order": "ferromagnetic", "kind_of_order_is_decided_in_this_method": true, "net_moment_μB_per_formula_unit": 9.85, "dimensions_of_bonding": 3, "is_polar": false, "nearest_neighbours_Å": {"Fe–Co": 2.43, "Fe–Fe": 2.46}, "neighbours": {"Fe1": "2 Co at 2.44 and 2.84 Å and 12 Fe (7 at 2.46 to 2.49 and 5 at 2.83 to 2.87 Å)", "Fe2": "14 Fe (8 at 2.46 to 2.49 and 6 at 2.85 to 2.89 Å)", "Fe3": "6 Co (3 at 2.43, 1 at 2.81 and 2 at 2.83 Å) and 8 Fe (5 at 2.47 to 2.48 and 3 at 2.83 to 2.89 Å)", "Co": "8 Fe (4 at 2.43 to 2.44 and 4 at 2.81 to 2.84 Å) and 6 Co (2 at 2.46, 2 at 2.47 and 2 at 2.84 Å)"}, "lowest_mixture_of_other_formulas": [{"formula": "Fe5Co2", "space_group": "R-3m", "share_of_atoms": 0.583, "formation_energy_eV_per_atom": -0.146, "structure_is_from": "Alexandria"}, {"formula": "Fe4Co", "space_group": "I4/mmm", "share_of_atoms": 0.417, "formation_energy_eV_per_atom": -0.109, "structure_is_from": "Alexandria"}], "energy_above_that_mixture_meV_per_atom": 52}, "measured": ["Measured on Fe3Co (phase not stated): saturation moment per atom 2.5 μB (approximate peak value of Fe-Co alloys near this composition).", "Measured on Fe0.75Co0.25 (alloy, Im-3m): saturation moment per atom 2.45 μB (magnetization)."], "structure": {"cell": {"a": 2.468, "b": 4.012, "c": 9.324, "beta": 94.78}, "sites": [["Fe", "2e", 0.0599, 0.25, 0.1892], ["Fe", "2e", 0.3107, 0.25, 0.9362], ["Fe", "2e", 0.5516, 0.25, 0.6832], ["Co", "2e", 0.8134, 0.25, 0.4372]], "relaxed_in": "r²SCAN", "before_relaxation": {"source": "a calculated one from the Alexandria database", "space_group": "P2_1/m", "cell": {"a": 2.464, "b": 4.023, "c": 9.35, "beta": 94.66}, "sites": [["Fe", "2e", 0.0555, 0.25, 0.1886], ["Fe", "2e", 0.3133, 0.25, 0.9361], ["Fe", "2e", 0.5607, 0.25, 0.6842], ["Co", "2e", 0.8075, 0.25, 0.4363]]}}, "notes_on_the_results": {"notes": ["Another structure of this formula, one from the Materials Project in space group P4/mmm, lies 47 meV per atom below the crystal. That structure has a formation energy of −0.125 eV per atom and 11.5 Å³ per atom, and is listed with 4 atoms in its primitive cell. On its own mesh of k-points, that structure's gap is zero in r²SCAN."]}, "run_times": {"relaxation_and_ground_state": ["The learned potential PET-OMat, first guess at the structure, which DFT may not use (8 atoms): 7 s on 4 vCPUs (Intel Xeon).", "r²SCAN single point, 2 runs (8 atoms): 14 s (96 k-points, spin-polarised) and 16 s (504 k-points, light settings) on 4 vCPUs (AMD EPYC).", "r²SCAN single point, 48 runs (spin-polarised): from 9 s (8 atoms, 504 k-points, light settings) to 30 s (16 atoms, 468 k-points) on 16 vCPUs, summing to 12 min.", "r²SCAN relaxation, 5 runs (spin-polarised): from 21 s (8 atoms, 396 k-points, 6 steps) to 44 s (16 atoms, 208 k-points, 7 steps) on 16 vCPUs, summing to 2.6 min.", "r²SCAN single point with band energies, 2 runs (8 atoms, 960 k-points, bands at 321 k-points, spin-polarised): 30 to 31 s each on 16 vCPUs (AMD EPYC).", "Together these used 4.2 vCPU-hours."]}}